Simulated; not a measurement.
{"formula": "CaMg5Pt2", "space_group": "Immm", "property": "orbital make-up of the electronic states", "method": {"name": "r²SCAN, with Löwdin's projections of the states", "program": "our DFT code", "known_error": "In our tests on 61 crystals, our DFT code and VASP agreed within 0.05 eV on a centre and 1 point on a share nine times in ten, but another choice of orbitals often changes a share by 10 to 60% of itself, and typically moves a centre by 0.1 eV, or by 0.3 for an early metal's d and 0.7 for a metal's p."}, "notes": ["Our DFT code projects the states on free atoms' orbitals, made orthogonal by Löwdin's method, and our own script averages over energy, so counts and shares are approximate.", "A shell's centre is the mean energy of the middle 80% of its filled states, over all its element's atoms, and its marks are the means around their 10% and 90% points. Its count includes its share of the bonds, so a formally empty shell has one too.", "Energies are from the Fermi level, and states are counted down to −12 eV. A shell may have gaps between its marks, so its centre is a mean and needn't be a level. Weight in a distant band can pull a mark far out, and the centre too.", "Densities of states are of both spins, and are converged to about 5%, except beside narrow peaks and in dips. Those at the Fermi level are averaged over about 0.1 eV, so beside a steep edge they take in its tail.", "The empty d shell of Ca is projected on for the shares, and not for the counts.", "The d shell of Ca is wide enough to take in part of the neighbours' states, so its weight at the Fermi level can be too high.", "These states are calculated without spin–orbit coupling, which would split Pt 5d."], "caution": "Some of these results are doubtful; see the notes after them.", "values": {"filled_shells": {"Pt 5d": {"electrons_per_atom": 9.5, "centre_eV": -3.37, "lower_mark_eV": -4.0, "upper_mark_eV": -2.6}}, "states_at_the_fermi_level_per_eV_per_atom": 0.47, "mean_states_per_eV_per_atom_in_ranges_from_the_fermi_level": {"−1.5 to 0 eV": 0.32, "−0.3 to 0 eV": 0.42, "0 to 0.3 eV": 0.44, "0 to 1.5 eV": 0.45}, "shares_at_the_fermi_level_percent": {"Ca 3d": 15, "Pt 5d": 9, "the rest": 76}, "states_at_the_fermi_level_per_eV_per_atom_of_its_element": {"Ca 3d": 0.55, "Pt 5d": 0.18}}, "structure": {"cell": {"a": 4.263, "b": 8.166, "c": 9.931}, "sites": [["Ca", "2a", 0, 0, 0], ["Mg", "2d", 0.5, 0, 0.5], ["Mg", "8l", 0, 0.1822, 0.3313], ["Pt", "4j", 0.5, 0, 0.2389]], "relaxed_in": "r²SCAN", "starting_structure": "a calculated one from the Alexandria database"}, "ground_state": {"method": "r²SCAN", "program": "our DFT code", "energy_above_hull_meV_per_atom": 46, "magnetic_order": "none"}, "notes_on_the_results": {"notes": ["Within 1.5 eV of the Fermi level the density of states, per eV and atom and averaged over about 0.1 eV, is highest (0.47) at −0.05 eV. Within 1.5 eV of the Fermi level it is lowest (0.25) at −1.35 eV.", "The rest of the states lies in shells that aren't named, such as most elements' outer s, or in no orbital, as between the atoms. At the Fermi level it is so large that the named shells are a poor description. Most metals' empty p shells aren't projected on, so their neighbours' counts and shares take in part of that weight."]}, "run_times": {"this_property": ["Our DFT code, r²SCAN single point with density of states, 2 runs (8 atoms, 9×9×9 k-mesh, 17×17×17 k-mesh for the density of states): 32 to 34 s each on 16 vCPUs (AMD EPYC).", "Of these, the runs added for the analysis of the shells (methods run: r²SCAN) used 8.5 vCPU-minutes.", "Of these, the runs added for the analysis of the Fermi level (methods run: r²SCAN) used 9.1 vCPU-minutes.", "A calculation may also rest on runs that weren't added for it."]}}